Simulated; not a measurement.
{"formula": "Ni8Sn2Sb", "space_group": "Immm", "property": "optical response and colour of a metal", "method": {"name": "r²SCAN", "program": "dft", "known_error": "In our tests on 21 metals, its reflectance near 633 nm missed the measured one by 4 percentage points in the median, but by 19 to 28 in copper, TiN and AuAl₂, and in an earlier test by 38 in VN."}, "notes": ["The spectrum is that of independent particles, without local fields or spin–orbit coupling. The free electrons' damping isn't calculated, but taken as 0.1 eV. The transitions between bands are smeared by 0.1 eV, and their lifetimes, which would smooth peaks and dips, are left out.", "A reflectance is a flat surface's at normal incidence, and the colour is that of its mirror reflection in daylight. They and ε are means over polarisations. The film is free-standing and has that mean ε, and the sunlight is AM1.5G. The sphere is far smaller than the wavelength, and a value for a range is a mean over photon energy.", "The lowest plasmon is taken as the first energy at which ε₁ rises through zero with an ε₂ under 2, or under 5 if that zero is sharp. The strongest peak of energy loss can lie far higher. Over 8 eV ε₁ often grazes zero, so the plasmon can be many eV wide, and another zero could have counted. Its energy hasn't been tested against measurement."], "structure": {"cell": {"a": 3.678, "b": 7.3, "c": 10.965}, "sites": [["Ni", "4g", 0, 0.2368, 0], ["Ni", "4i", 0, 0, 0.1756], ["Ni", "8l", 0, 0.2553, 0.3304], ["Sn", "4j", 0.5, 0, 0.3495], ["Sb", "2b", 0, 0.5, 0.5]], "relaxed_in": "r²SCAN", "starting_structure": "a calculated one from the Alexandria database"}, "values": {"unscreened_plasma_energy_of_free_electrons_eV": 4.29, "least_unscreened_plasma_energy_over_polarisations_eV": 3.64, "polarisation_of_plasmon_and_onset": "along b", "lowest_plasmon_eV": 16.5, "interband_onset_eV": null, "reflectance_percent": {"450 nm": 44, "550 nm": 57, "633 nm": 62, "650 nm": 63}, "permittivity_at_633_nm": {"ε1": -8.2, "ε2": 16}, "interband_ε2": {"0.5 eV": 55, "0.75 eV": 39, "1 eV": 39, "1.25 eV": 33, "1.5 eV": 25, "2 eV": 15, "3 eV": 9.0, "5 eV": 9.2}, "plasmonic_quality_−ε1/ε2_at_633_nm": 0.5, "colour_CIELAB": {"L*": 80, "a*": 1, "b*": 13, "C*": 13}, "sunlight_absorbed_by_an_opaque_piece_percent": 38, "daylight_through_a_10_nm_film_percent": 33, "width_of_hyperbolic_range_eV": 0.0, "absorption_of_a_small_sphere_in_water_um2_per_um3": {"400 to 700 nm": 23, "700 to 1350 nm": 4.8}, "mean_interband_ε2_from_800_to_2500_nm": 37}, "ground_state": {"method": "r²SCAN", "program": "dft", "energy_above_hull_meV_per_atom": 55, "magnetic_order": "none"}, "notes_on_the_results": {"notes": ["The free electrons' plasma energy is 4.29 eV (3.8 along a, 5.3 along b and 3.6 along c). The plasmon is given for light polarised along b, where the crystal conducts best. That polarisation's ε₁ first rises through zero at 3.80 eV, but with an ε₂ of 7.8 that is too damped to count as a plasmon. The lowest zero that is sharp, or has little loss, is the plasmon at 16.50 eV.", "For light polarised along b, the ε₂ of the transitions between bands is already over 1 at 0.3 eV, the lowest energy that is looked at, so no onset is given. A clear window, in which it stays under 1 just above the plasmon, is looked for only where the plasmon lies under 5 eV.", "At 633 nm, depending on the polarisation, it reflects 64% along a, 62% along b and 61% along c, a contrast of 3 points.", "The absorption of a small sphere of it in water has no strong, clear peak between 0.5 and 5 eV, but rises to 47 μm² per μm³ by 5 eV. The sphere's plasmon needs ε₁ near −3.5 and a small ε₂.", "From 2.89 eV to 3.80 eV, ε₁ is negative for one polarisation and positive for another, and that is the widest of several such stretches. But to count as hyperbolic it has to be larger in size than ε₂ in both, and no such range is 0.05 eV wide. Within that stretch it comes nearest at 3.32 eV, where ε is 1.7 + 7.4i along a, −1.6 + 9.4i along b and 1.2 + 8.0i along c."]}, "run_times": {"this_property": ["r²SCAN single point with independent-particle optics (11 atoms, 400 k-points, 100-point k-mesh for the optics, 183 bands, k·p interpolation between the k-points): 3.8 min on 4 vCPUs (Intel Xeon)."]}}